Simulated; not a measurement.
{"formula": "Mg3(BO3)2", "space_group": "Pnnm", "property": "relaxed structure and ground state", "method": {"name": "RPBE", "program": "dft", "in_general": "The crystal is relaxed with density functional theory in a plane-wave PAW code, using RPBE, a GGA functional, with spin. DFT starts from a learned potential's guess (PET-MAD or PET-OMat) where that lies near the starting structure, and from the starting structure too where the guess goes far. A few collinear magnetic orders are tried wherever a moment survives, and the relaxation keeps the starting symmetry unless such an order lowers it. All this is at 0 K, for perfectly ordered crystals, without zero-point energy, spin–orbit coupling, a Hubbard U or long-range dispersion forces."}, "structure": {"cell": {"a": 4.581, "b": 5.535, "c": 8.601}, "sites": [["Mg", "2a", 0, 0, 0], ["Mg", "4f", 0, 0.5, 0.1872], ["B", "4g", 0.4549, 0.2541, 0], ["O", "4g", 0.2517, 0.6816, 0], ["O", "8h", 0.2003, 0.7048, 0.3622]], "relaxed_in": "RPBE", "starting_structure": "a measured one from the Crystallography Open Database", "before_relaxation": {"space_group": "Pnnm", "cell": {"a": 4.497, "b": 5.398, "c": 8.416}, "sites": [["Mg", "2a", 0, 0, 0], ["Mg", "4f", 0, 0.5, 0.1872], ["B", "4g", 0.4547, 0.2546, 0], ["O", "4g", 0.2502, 0.6778, 0], ["O", "8h", 0.2029, 0.7045, 0.3613]]}}, "values": {"volume_Å3_per_atom": 9.91, "density_g_per_cm3": 2.9, "formation_energy_eV_per_atom": -2.491, "band_gap_eV": 5.05, "least_direct_gap_eV": 5.34, "magnetic_order": "none"}, "measured": ["Measured at an unlisted temperature: a = 4.497 Å, b = 5.398 Å and c = 8.416 Å (Zeitschrift für Kristallographie 166, 129, 1984; COD 9011448). The relaxed volume is 6.8% larger. In the measured cell, the relaxed fractional coordinates put every atom within 0.03 Å of its measured place."], "notes_on_the_results": {"notes": ["Relaxed Mg₃(BO₃)₂: space group Pnnm, 22 atoms in the primitive cell, 9.91 Å³ per atom, 2.90 g/cm³", "Neighbours: Mg1 has 6 O (2 at 2.11 and 4 at 2.14 Å) [MgO₆ octahedron, angles 67 to 113°]. Mg2 has 6 O (2 at 2.10, 2 at 2.18 and 2 at 2.22 Å) [MgO₆ octahedron, angles 81 to 106°]. B has 3 O (1 at 1.39 and 2 at 1.41 Å). O1 has 1 B at 1.39 Å and 3 Mg (1 at 2.11 and 2 at 2.22 Å). O2 has 1 B at 1.41 Å and 3 Mg (1 at 2.10, 1 at 2.14 and 1 at 2.18 Å). The shortest Mg–Mg distance is 3.20 Å.", "Formation energy: −2.491 eV per atom, from hcp Mg (space group P6_3/mmc), α-rhombohedral B (space group R-3m) and O₂ molecules.", "Magnetism: no moments survive from a start with parallel spins.", "Band gap (RPBE): 5.05 eV, indirect, from a point near k = (0.44, 0, 0) to Γ. The least direct gap is 5.34 eV, at Γ. Here k is in the reciprocal axes of the conventional cell."]}, "run_times": {"this_calculation": ["The learned potential PET-MAD, first guess at the structure, which DFT may not use (22 atoms): 10 s on 4 vCPUs (Intel Xeon).", "RPBE single point, 2 runs (22 atoms): 9 s (180 k-points) and 14 s (48 k-points, spin-polarised) on 4 vCPUs (AMD EPYC).", "RPBE relaxation (22 atoms, 48 k-points, 7 steps): 11 s on 4 vCPUs (AMD EPYC).", "RPBE single point with band energies, 3 runs (22 atoms, 48 k-points): from 5 s (bands at 6 k-points) to 9 s (bands at 70 k-points) on 4 vCPUs (AMD EPYC), summing to 20 s.", "Together these used 4.3 vCPU-minutes."]}}